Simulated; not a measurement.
{"series": "The resistivity of foreign atoms on the Al site of Sc2Al", "what_changes": "the foreign element", "about": "These values are gathered from the members' own records, and the series may have further members that aren't given here. A pair of members is compared in the methods that have both. The methods disagree on it if two put it in opposite orders, each by more than any stated margin, and it's otherwise too close to tell if one is within that margin. Signs are counted likewise. A percentage is null where the mean size is within the margin. Agreement between methods doesn't show that they're right.", "quantities": [{"quantity": "the added resistivity in the dilute limit, in µΩ·cm per at.%, as a mean over directions", "methods_and_checks": ["The cold residual resistivity of a lone relaxed defect, by plane-wave PAW DFT, with no spin–orbit coupling. This method passed its lab check on elemental metals. The main method differed from the measured residual resistivities of 67 solutes and vacancies, in 12 elemental metals, by 30% on average, where our limit for passing is 35%. The 6 vacancies were off by a factor of 1.6 on average (5 too high), and the 12 solutes in cobalt by a factor of 1.6 on average (11 too low). The worst was a magnetic solute, too low by a factor of 4.9 in r²SCAN, but within a quarter in three other functionals. The main method differed from 6 less certain values, among them Ru's only two, by a factor of 2.3 on average. We found no measurement for Rh, Ir or a compound."], "members": [{"member": "C begun on the Al site, with a host atom displaced"}, {"member": "N begun on the Al site, with a host atom displaced"}, {"member": "O begun on the Al site, with a host atom displaced"}, {"member": "Cl bound to a vacancy on the Al site"}]}]}